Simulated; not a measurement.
{"formula": "AlN", "crystal": "AlN", "space_group": "P6_3mc", "property": "how much a point defect lowers the lattice thermal conductivity", "of": {"defect": "Ba on Al's site", "site": "2b (0.3333, 0.6667, 0.0017)", "charge": -1, "unpaired_electrons": 0, "guest's_distance_from_that_site_in_r²SCAN_Å": 0.15, "masses_amu": {"Ba": 137.3, "Al": 27.0}, "1e20_per_cm3_as_percent_of_the_atoms": 0.1}, "series": ["Defects on Al's site in AlN, at a charge of −1, as scatterers of heat", "Ba on Al's site in AlN, at each charge, as a scatterer of heat", "Ba on Al's site in different crystals, at a charge of −1, as a scatterer of heat"], "method": {"programs": "VASP 6.6.1 for the forces, phono3py 4.13 for three-phonon scattering and the Boltzmann equation, FourPhonon 1.3 for four-phonon scattering, and our own scripts for the sum over the three lowest branches, isotope scattering (by Tamura's formula), relaxations, force constants and T-matrix", "steps": ["The defect's spin and starting structure were taken from a separate search of ours in VASP, among several structures. By that search's energies in r²SCAN, set against HSE06's band edges, this is its stable charge for Fermi levels from 1.86 to 5.6 eV above the valence-band top, in a gap of 5.6 eV.", "It was relaxed in r²SCAN in supercells of 72 and 192 sites, and from r²SCAN's structure in HSE06 and in PBEsol in 72, each at that method's own lattice constants, in a uniform background charge. Since one k-point can distort a defect in the small supercell, r²SCAN relaxed it there with 3 symmetric ones, and the force that one alone then leaves was taken out of the other two methods' relaxations. Its distances and stretching constants are given for the large supercell in r²SCAN, and for the small one in the other two.", "In each of those, force constants were calculated for the guest and its first neighbours, and for any far-moved or spin-bearing atoms and their neighbours, by moves of ±0.02 Å, with symmetry used for equivalent atoms. In r²SCAN's small supercell that was done for the nearest 19 atoms, out to about the second neighbours, and every method takes the outer ones' part from there. HSE06 and PBEsol take the change from the small supercell to the large one from r²SCAN. Further out, to about 9 Å, the change in the force constants comes from the defect's strain and the pure crystal's third-order constants.", "Each phonon's rate of scattering is the T-matrix's, which holds to all orders for one defect in an endless crystal (after Mingo and others, 2010). It's averaged over the defect's orientations, multiplied by the concentration, and added to the phonon's other rates. A rate that is given for a frequency is a weighted mean over the phonons within about 12% of it, each scaled to it as the fourth power (or within about 20% and as the square, for the pure crystal's). So near a sharp resonance it can be far from the rate at that very frequency. Mass and bonds interfere, so their separate parts don't add up to the whole. A resonance here is a frequency at which one scattering channel's phase shift rises through an odd multiple of π/2, where that channel scatters as strongly as it can. It may be sharp or very broad, and is counted only if the shift goes on by at least 0.1π before it falls back. The shifts are found with the crystal's spectrum smoothed over about 0.2% of its highest frequency, so a resonance that needs a sharper feature of that spectrum, such as a flat band's edge, isn't counted. In 200 tests on coarser grids of frequencies and wavevectors, 96% gave the same result within 3%. In the others the lowest resonance moved by up to 60%, or was found on only one grid.", "The pure crystal was relaxed in each method, at 0 K and with no thermal expansion. HSE06's was relaxed in r²SCAN with the hybrid's change in the forces and stress added, as found in a supercell of 72 atoms.", "Its harmonic force constants come from moving each atom by ±0.02 Å, in r²SCAN in a supercell of 192 atoms. HSE06's and PBEsol's are those, plus the method's own difference from r²SCAN in 72 atoms. Each supercell has one k-point, away from Γ, and a cutoff of 420 eV. The dipoles' long-range part has VASP's Born charges in PBEsol, and the electronic permittivity in r²SCAN from our DFT code. It's multiplied by 1.01 in HSE06 and 0.92 in PBEsol, as fitted to their distant force constants.", "Its third- and fourth-order constants were fitted to the forces in small, randomly shaken supercells, in r²SCAN and in PBEsol. HSE06 has no fit of its own. It takes r²SCAN's, with the third order multiplied by 0.99, the ratio of the two methods' cubic forces in one shaken supercell.", "The conductivity is the lattice's alone, with three-phonon, four-phonon and natural isotope scattering, and is a mean over directions unless one is named. Relaxation times were summed over a mesh of 10,625 wavevectors, except in the three lowest branches, which our own script summed over 6,000 distinct ones that crowd towards Γ. There the three- and four-phonon rates are interpolated, with the three-phonon ones near Γ calculated on meshes two and four times as fine. For longer waves than were calculated, both are taken to fall as the square of the frequency. What the full solution of the Boltzmann equation adds to the relaxation times' result was taken from a mesh of 2,025 wavevectors, and the tunnelling between branches was added."], "known_error": "This method missed our pass mark against measurements at 300 K. For 11 impurities that give few free carriers, r²SCAN's added thermal resistivity is typically off by a factor of 1.6, either way, where the mark was 1.5. The worst three are off by 2.5 to 3, and the conductivity itself typically by 22%. Of 21 pairs of their samples that differ clearly, 15 are in the right order. A twelfth impurity gave no result. It's much worse for dopants that give free carriers. For five in Si, 3C-SiC and GaN, the measured added resistivity is typically four times r²SCAN's, and can be far more, probably because the carriers' own scattering is left out. So these values aren't those of a crystal with that many free carriers. The change in the force constants is cut off beyond the nearest atoms, in every method alike. Against r²SCAN's own forces for a frozen sound wave, on ten dopants, that put the bonds' part of the scattering off by about 10% in the middle of the acoustic band, and by a typical factor of 1.5 (2.7 at worst) at the lowest frequencies tested, either way. Against published calculations of 12 defects, r²SCAN's added resistivity is within 40% for nine. For three shallow dopants it's about two to four times smaller than theirs, which we haven't explained."}, "results": {"r²SCAN": {"mean_conductivity_at_300_K_without_free_carriers_W_per_m_K": {"pure": 339, "1e17 per cm³": 335, "1e18 per cm³": 310, "1e19 per cm³": 233, "1e20 per cm³": 97.5, "1e21 per cm³": 24.5}, "defects_per_cm3_that_lower_it_by": {"a tenth": 1.3e+18, "half": 3e+19}, "with_1e20_defects_per_cm3": {"fall_at_300_K_percent": 71, "added_thermal_resistivity_at_300_K_m_K_per_kW": 7.3, "conductivity_at_300_K_with_part_of_the_scattering_W_per_m_K": {"the change of mass alone": 129, "the change of the bonds alone": 128}, "other_conductivities_W_per_m_K": {"across c, at 300 K": {"pure": 347, "with_defects": 96.6}, "along c, at 300 K": {"pure": 324, "with_defects": 99.3}, "at 200 K": {"pure": 724, "with_defects": 119}, "at 400 K": {"pure": 219, "with_defects": 82.6}, "at 600 K": {"pure": 129, "with_defects": 63.3}, "with boundaries that limit free paths to 20 nm, at 300 K": {"pure": 36.8, "with_defects": 26.4}, "with boundaries that limit free paths to 100 nm, at 300 K": {"pure": 103, "with_defects": 50.7}, "with boundaries that limit free paths to 1000 nm, at 300 K": {"pure": 227, "with_defects": 71.1}}, "below_which_half_of_the_heat_is_carried_by_relaxation_times_at_300_K": {"frequency_THz": {"pure": 5.4}, "free_path_nm": {"pure": 280}}, "mean_scattering_rates_of_phonons_at_300_K_per_ns": {"2 THz": {"by_the_defects": 22, "by_their_mass_alone": 2.9, "by_their_bonds_alone": 1.7, "in_the_pure_crystal": 3.2}, "3 THz": {"by_the_defects": 370, "by_their_mass_alone": 30, "by_their_bonds_alone": 15, "in_the_pure_crystal": 7.0}, "4 THz": {"by_the_defects": 150, "by_their_mass_alone": 310, "by_their_bonds_alone": 150, "in_the_pure_crystal": 13}, "6 THz": {"by_the_defects": 83, "by_their_mass_alone": 120, "by_their_bonds_alone": 190, "in_the_pure_crystal": 32}, "8 THz": {"by_the_defects": 130, "by_their_mass_alone": 58, "by_their_bonds_alone": 130, "in_the_pure_crystal": 63}, "12 THz": {"by_the_defects": 150, "by_their_mass_alone": 72, "by_their_bonds_alone": 86, "in_the_pure_crystal": 150}}}, "lowest_resonance": {"frequency_THz": 2.6}, "the_guest's_neighbours": [{"to": "3 N", "distance_Å": 2.39, "stretching_constant_eV_per_Å2": 8.2}, {"to": "1 N", "distance_Å": 2.48, "stretching_constant_eV_per_Å2": 6.5}], "Al's_neighbours_in_the_pure_crystal": [{"to": "3 N", "distance_Å": 1.89, "stretching_constant_eV_per_Å2": 9.0}, {"to": "1 N", "distance_Å": 1.9, "stretching_constant_eV_per_Å2": 8.2}], "principal_stiffnesses_against_moving_that_atom_alone_eV_per_Å2": {"Ba": [16.1, 16.1, 18.1], "Al in the pure crystal": [20.8, 23.0, 23.0]}}, "HSE06": {"mean_conductivity_at_300_K_without_free_carriers_W_per_m_K": {"pure": 334, "1e17 per cm³": 330, "1e18 per cm³": 306, "1e19 per cm³": 231, "1e20 per cm³": 96.8, "1e21 per cm³": 24.2}, "defects_per_cm3_that_lower_it_by": {"a tenth": 1.3e+18, "half": 3e+19}, "with_1e20_defects_per_cm3": {"fall_at_300_K_percent": 71, "added_thermal_resistivity_at_300_K_m_K_per_kW": 7.3, "conductivity_at_300_K_with_part_of_the_scattering_W_per_m_K": {"the change of mass alone": 128, "the change of the bonds alone": 125}, "other_conductivities_W_per_m_K": {"across c, at 300 K": {"pure": 342, "with_defects": 95.9}, "along c, at 300 K": {"pure": 320, "with_defects": 98.6}, "at 200 K": {"pure": 712, "with_defects": 118}, "at 400 K": {"pure": 216, "with_defects": 82.1}, "at 600 K": {"pure": 127, "with_defects": 62.9}, "with boundaries that limit free paths to 20 nm, at 300 K": {"pure": 36.8, "with_defects": 26.4}, "with boundaries that limit free paths to 100 nm, at 300 K": {"pure": 102, "with_defects": 50.5}, "with boundaries that limit free paths to 1000 nm, at 300 K": {"pure": 224, "with_defects": 70.9}}, "below_which_half_of_the_heat_is_carried_by_relaxation_times_at_300_K": {"frequency_THz": {"pure": 5.3}, "free_path_nm": {"pure": 280}}, "mean_scattering_rates_of_phonons_at_300_K_per_ns": {"2 THz": {"by_the_defects": 28, "by_their_mass_alone": 3.0, "by_their_bonds_alone": 1.9, "in_the_pure_crystal": 3.3}, "3 THz": {"by_the_defects": 350, "by_their_mass_alone": 32, "by_their_bonds_alone": 18, "in_the_pure_crystal": 7.1}, "4 THz": {"by_the_defects": 130, "by_their_mass_alone": 320, "by_their_bonds_alone": 180, "in_the_pure_crystal": 14}, "6 THz": {"by_the_defects": 82, "by_their_mass_alone": 120, "by_their_bonds_alone": 180, "in_the_pure_crystal": 32}, "8 THz": {"by_the_defects": 130, "by_their_mass_alone": 59, "by_their_bonds_alone": 130, "in_the_pure_crystal": 65}, "12 THz": {"by_the_defects": 140, "by_their_mass_alone": 72, "by_their_bonds_alone": 86, "in_the_pure_crystal": 150}}}, "lowest_resonance": {"frequency_THz": 2.6}, "the_guest's_neighbours": [{"to": "3 N"}, {"to": "1 N", "distance_Å": 2.46, "stretching_constant_eV_per_Å2": 6.8}], "Al's_neighbours_in_the_pure_crystal": [{"to": "3 N", "distance_Å": 1.89, "stretching_constant_eV_per_Å2": 8.8}, {"to": "1 N", "distance_Å": 1.9, "stretching_constant_eV_per_Å2": 7.9}], "principal_stiffnesses_against_moving_that_atom_alone_eV_per_Å2": {"Ba": [16.1, 16.1, 18.0], "Al in the pure crystal": [20.6, 22.8, 22.8]}}, "PBEsol": {"mean_conductivity_at_300_K_without_free_carriers_W_per_m_K": {"pure": 308, "1e17 per cm³": 304, "1e18 per cm³": 283, "1e19 per cm³": 213, "1e20 per cm³": 89.9, "1e21 per cm³": 22.5}, "defects_per_cm3_that_lower_it_by": {"a tenth": 1.3e+18, "half": 3.1e+19}, "with_1e20_defects_per_cm3": {"fall_at_300_K_percent": 71, "added_thermal_resistivity_at_300_K_m_K_per_kW": 7.9, "conductivity_at_300_K_with_part_of_the_scattering_W_per_m_K": {"the change of mass alone": 119, "the change of the bonds alone": 114}, "other_conductivities_W_per_m_K": {"across c, at 300 K": {"pure": 314, "with_defects": 88.3}, "along c, at 300 K": {"pure": 297, "with_defects": 93.0}, "at 200 K": {"pure": 644, "with_defects": 108}, "at 400 K": {"pure": 201, "with_defects": 76.4}, "at 600 K": {"pure": 118, "with_defects": 58.5}, "with boundaries that limit free paths to 20 nm, at 300 K": {"pure": 35.5, "with_defects": 25.6}, "with boundaries that limit free paths to 100 nm, at 300 K": {"pure": 97.6, "with_defects": 48.7}, "with boundaries that limit free paths to 1000 nm, at 300 K": {"pure": 211, "with_defects": 67.7}}, "below_which_half_of_the_heat_is_carried_by_relaxation_times_at_300_K": {"frequency_THz": {"pure": 5.2}, "free_path_nm": {"pure": 260}}, "mean_scattering_rates_of_phonons_at_300_K_per_ns": {"2 THz": {"by_the_defects": 52, "by_their_mass_alone": 3.6, "by_their_bonds_alone": 2.5, "in_the_pure_crystal": 3.7}, "3 THz": {"by_the_defects": 300, "by_their_mass_alone": 42, "by_their_bonds_alone": 28, "in_the_pure_crystal": 7.8}, "4 THz": {"by_the_defects": 110, "by_their_mass_alone": 370, "by_their_bonds_alone": 260, "in_the_pure_crystal": 15}, "6 THz": {"by_the_defects": 86, "by_their_mass_alone": 92, "by_their_bonds_alone": 160, "in_the_pure_crystal": 36}, "8 THz": {"by_the_defects": 140, "by_their_mass_alone": 65, "by_their_bonds_alone": 130, "in_the_pure_crystal": 70}, "12 THz": {"by_the_defects": 130, "by_their_mass_alone": 68, "by_their_bonds_alone": 74, "in_the_pure_crystal": 180}}}, "lowest_resonance": {"frequency_THz": 2.4}, "the_guest's_neighbours": [{"to": "3 N"}, {"to": "1 N", "distance_Å": 2.47, "stretching_constant_eV_per_Å2": 6.3}], "Al's_neighbours_in_the_pure_crystal": [{"to": "3 N", "distance_Å": 1.89, "stretching_constant_eV_per_Å2": 8.8}, {"to": "1 N", "distance_Å": 1.9, "stretching_constant_eV_per_Å2": 7.9}], "principal_stiffnesses_against_moving_that_atom_alone_eV_per_Å2": {"Ba": [15.3, 15.3, 17.1], "Al in the pure crystal": [19.6, 21.8, 21.8]}}}, "structure": {"host": {"cell_in_Å": {"r²SCAN": {"a": 3.105, "c": 4.976}, "HSE06": {"a": 3.104, "c": 4.975}, "PBEsol": {"a": 3.113, "c": 4.982}}, "sites_in_r²SCAN": [["Al", "2b", 0.3333, 0.6667, 0.0017], ["N", "2b", 0.3333, 0.6667, 0.3833]], "starting_structure": "a measured one from the Crystallography Open Database"}, "the_guest's_place_in_r²SCAN_as_fractions_of_the_cell": [0.332, 0.666, 0.032], "nearby_atoms_in_r²SCAN_in_Å_from_the_guest_with_x_along_a_and_y_in_the_plane_of_a_and_b": [["Ba", 0.0, 0.0, 0.0], ["N", 1.91, -1.1, -0.92], ["N", 0.0, 2.21, -0.92], ["N", -1.91, -1.1, -0.92], ["N", 0.0, 0.0, 2.48], ["Al", 1.61, -0.93, 2.51], ["Al", 0.0, 1.86, 2.51], ["Al", -1.61, -0.93, 2.51], ["Al", -1.56, 2.77, -0.18], ["Al", 1.62, -2.73, -0.18], ["Al", -3.18, -0.03, -0.18], ["Al", -1.62, -2.73, -0.18], ["N", 0.0, 0.0, -3.19], ["Al", 3.18, -0.03, -0.18], ["Al", 1.56, 2.77, -0.18], ["Al", 1.62, -0.93, -2.7], ["Al", 0.0, 1.87, -2.7], ["Al", -1.61, -0.93, -2.7]]}, "notes": {"on all the methods": ["These values are for this defect alone, spread at random, with no clusters or precipitates. The higher concentrations may be far more than the crystal can dissolve.", "A charged defect comes with free carriers or with other defects that balance its charge, and their own scattering is left out, as is any heat that carriers conduct. For a shallow dopant, the free carriers can scatter more than the dopant does.", "The charge's pull on the ions is included only within the supercell. In 16 tests in r²SCAN, carrying it on to 11 Å by Coulomb's law typically raised the added resistivity by about 10% (from −4 to +21%), so it's probably a little low here, unless other charges screen that pull. The rates at the lowest frequencies typically rose by half, and at most nearly threefold, while some others fell. In 56 more tests it moved the lowest resonance by over 10% in about a tenth, and at most by a factor of two.", "Spin–orbit coupling is left out.", "In r²SCAN, the added resistivity at 1e20 per cm³ changes by 2.1% without the finest mesh of wavevectors, by relaxation times, and by under 0.1% if the second neighbours' own force constants come from the strain alone.", "In the small supercell, one k-point leaves a force of up to 0.13 eV/Å in r²SCAN on the structure that was relaxed with several. So the defect feels its periodic images strongly there, and the other methods' differences from r²SCAN are less sure.", "The pure crystal's own force constants and scattering rates were calculated once beforehand, in 203 core-hours, which the runs below leave out.", "VASP prints its BRMIX warning once in a charged cell's first, rough run, since that starts from neutral atoms' density. That one is harmless."]}, "run_times": ["r²SCAN relaxation in VASP, 2 runs (72 to 192 atoms): 555 to 1,268 s each on 32 vCPUs (AMD EPYC, Intel Xeon).", "r²SCAN relaxation in VASP (72 atoms): 86 s on 16 vCPUs (AMD EPYC).", "r²SCAN force constants in VASP (72 atoms): 1,737 s on 16 vCPUs (AMD EPYC).", "the change in the force constants, and the supercell's stability, 4 runs: 2 s each on 4 vCPUs (AMD EPYC, Intel Xeon).", "r²SCAN force constants in VASP, 4 runs (192 atoms): 950 to 2,651 s each on 32 vCPUs (AMD EPYC, Intel Xeon).", "the T-matrix, and the Boltzmann equation in phono3py, 3 runs: 253 to 283 s each on 16 vCPUs (AMD EPYC, Intel Xeon).", "the scattering's phase shifts, for any resonances, 3 runs: 64 to 91 s each on 16 vCPUs (AMD EPYC, Intel Xeon).", "HSE06 relaxation in VASP (72 atoms): 400 s on 16 vCPUs (Intel Xeon).", "HSE06 force constants in VASP, 2 runs (72 atoms): 1,464 to 1,954 s each on 16 vCPUs (AMD EPYC, Intel Xeon).", "PBEsol relaxation in VASP (72 atoms): 103 s on 16 vCPUs (AMD EPYC).", "PBEsol force constants in VASP (72 atoms): 713 s on 16 vCPUs (AMD EPYC)."]}